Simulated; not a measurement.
{"formula": "PtN2Se2", "space_group": "C2/m", "property": "electric field gradients and quadrupole couplings", "method": {"name": "r²SCAN+rVV10", "program": "dft", "known_error": "In our tests on 74 crystals, 83 quadrupole couplings of various elements lay typically 10% from the measured ones, and within 25% four times in five, though small ones can be far off."}, "notes": ["The gradients are for atoms at rest. Vzz is the tensor's principal value of largest size. A coupling is the size of eQVzz/h, for the isotope's tabulated quadrupole moment Q (Stone, IAEA, INDC(NDS)-0833, 2021).", "Spin–orbit coupling is left out, which can move the gradients at and beside Pt. In our tests it moved some heavy elements' by next to nothing, and Bi's in Bi₂Se₃ by over half.", "The remaining notes are on the crystal's structure and ground state.", "The gap in r²SCAN+rVV10 is typically 20 to 30% too narrow, by our tests.", "With spin–orbit coupling a gap in r²SCAN+rVV10 is usually too narrow, so it needn't be nearer the real one than the gap without."], "structure": {"cell": {"a": 6.392, "b": 3.684, "c": 9.407, "beta": 97.41}, "sites": [["Pt", "2a", 0, 0, 0], ["N", "4i", 0.0497, 0, 0.4568], ["Se", "4i", 0.36, 0, 0.1417]], "relaxed_in": "r²SCAN+rVV10", "starting_structure": "a calculated one from the Alexandria database"}, "values": {"sites": {"Pt": {"Vzz_1e21_V_per_m2": null}, "N": {"Vzz_1e21_V_per_m2": -11.4, "asymmetry": 0.01, "Vzz_axis": "towards a neighbouring N", "isotope": "14N", "quadrupole_coupling_size_MHz": 5.64, "highest_NQR_line_MHz": 4.24}, "Se": {"Vzz_1e21_V_per_m2": -9.98, "asymmetry": 0.02}}}, "ground_state": {"method": "r²SCAN+rVV10", "program": "dft", "energy_above_hull_meV_per_atom": 23, "magnetic_order": "none"}, "notes_on_the_results": {"notes": ["In 10²¹ V/m², Vzz comes out as +8.61 (asymmetry 0.02) at Pt. That isn't given as a value, since it's what is left of large parts that cancel, on which our codes have disagreed.", "By Löwdin's projections, N's p orbital along the axis of Vzz holds 1.35 electrons, and the two across it 0.99 each on average. These counts move charge from anions to cations, so they compare only between sites with like neighbours, and to about 0.03 electron. In our tests such counts followed large changes of a gradient, but not always those of about 10%."]}, "run_times": {"this_property": ["r²SCAN+rVV10 single point with electric field gradients (5 atoms, 363 k-points): 13 s on 4 vCPUs (AMD EPYC).", "r²SCAN+rVV10 single point (5 atoms, 363 k-points): 13 s on 4 vCPUs (AMD EPYC).", "Together these used 1.7 vCPU-minutes."]}}